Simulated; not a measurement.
{"formula": "KFe3(HAsO4)2(AsO4)2", "space_group": "C2/c", "property": "refractive index and optical absorption", "method": {"name": "r²SCAN+U by independent particles, moved to HSE06's gap, without excitons, local fields, phonons or spin–orbit coupling", "program": "dft", "known_error": "We have no test on magnets, and in our tests on 54 other crystals with direct gaps over 1.2 eV, it missed the refractive index measured below the gap by 3% on average."}, "notes": ["In a magnet one shift for all transitions is crude, and those within an ion's own shell, which colour many such crystals, are missing. Its magnetic order, with its orbitals, has less symmetry than the given structure, and so adds to any difference between polarisations. Domains, or warmth, would average that part out.", "The onsets share the error of HSE06's gap. In our tests on 44 magnetic insulators of 3d metals, HSE06 missed the measured gap, mostly an edge of absorption, by 0.7 eV on average, and was usually too wide.", "The remaining notes are on the crystal's structure and ground state.", "A non-collinear magnetic order, of which none was calculated, may be lower.", "In our tests on oxides, the gap in r²SCAN with a U missed measured ones by 0.5 eV on average, and was about as often too wide as too narrow.", "r²SCAN+U can choose the wrong magnetic order, or give one to a crystal that really has none."], "values": {"refractive_index_at_long_wavelengths": 1.79, "electronic_permittivity": 3.19, "refractive_index_at_589_nm": 1.83, "refractive_index_at_589_nm_by_polarisation": {"perpendicular to the ab plane": 1.81, "along b": 1.84, "along a": 1.85}, "birefringence_at_long_wavelengths": 0.041, "birefringence_at_589_nm": 0.041, "abbe_number": 24, "onset_of_direct_absorption_at_1_per_μm_eV": 4.03, "onset_above_band_gap_eV": 0.12, "onset_of_direct_absorption_at_10_per_μm_eV": 4.52, "direct_absorption_at_589_nm_per_μm": 0, "efficiency_of_an_ideal_solar_cell_0.5_μm_thick_by_direct_absorption_percent": 0.0}, "structure": {"cell": {"a": 19.081, "b": 6.603, "c": 11.002, "beta": 100.27}, "sites": [["K", "4e", 0, 0.1602, 0.25], ["Fe", "4c", 0.25, 0.25, 0], ["Fe", "8f", 0.1495, 0.4789, 0.2258], ["H", "8f", 0.0379, 0.2505, 0.6002], ["As", "8f", 0.0783, 0.3397, 0.9487], ["As", "8f", 0.1977, 0.0202, 0.7295], ["O", "8f", 0.0072, 0.1764, 0.9084], ["O", "8f", 0.071, 0.4559, 0.0817], ["O", "8f", 0.0808, 0.4902, 0.337], ["O", "8f", 0.1464, 0.1777, 0.2466], ["O", "8f", 0.1468, 0.2228, 0.6882], ["O", "8f", 0.1486, 0.1846, 0.9655], ["O", "8f", 0.2377, 0.441, 0.14], ["O", "8f", 0.24, 0.476, 0.8642]], "relaxed_in": "r²SCAN+U (U = 2.5 eV on Fe)", "starting_structure": "a measured one from the Crystallography Open Database"}, "ground_state": {"method": "r²SCAN+U", "program": "dft", "energy_above_hull_meV_per_atom": 0, "magnetic_order": "antiferromagnetic"}, "notes_on_the_results": {"notes": ["Every transition is moved up by 1.08 eV, which makes the least direct gap 3.92 eV, as in HSE06. That is also its band gap.", "The transition across r²SCAN+U's least direct gap is forbidden or nearly so: its Kane energy 2|p|²/m is under 0.01 eV. The first transition at that point whose mean Kane energy is 1 eV or more lies 1.11 eV higher.", "Some polarisation reaches 1 per μm at 4.00 eV, and at 4.09 eV all of them do, a spread of 0.09 eV. The first polarisation lies at 7° from c and the last perpendicular to the bc plane, 88° apart.", "Up to 11 eV, the mean ε₂, smoothed by 0.1 eV, has peaks of 2.4 at 4.9 eV and 1.9 at 7.9 eV."]}, "run_times": {"this_property": ["HSE06 single point with band energies (104 atoms, 4 k-points, bands at 2 k-points, spin-polarised): 3.2 min on 32 vCPUs (AMD EPYC).", "r²SCAN+U single point with independent-particle optics (104 atoms, 36 k-points, 786 bands, k·p interpolation between the k-points, spin-polarised): 13 min on 16 vCPUs (AMD EPYC).", "r²SCAN+U single point with independent-particle optics (104 atoms, 36 k-points, 1 k-point for the optics, 217 empty bands, spin-polarised): 8.4 min on 32 vCPUs (AMD EPYC).", "Together these used 9.6 vCPU-hours."]}}